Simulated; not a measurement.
{"material": "amorphous SiO₂/largely crystalline HfO₂ with an oxide layer of 50% Gd and 50% La", "family": "dipole layers between amorphous silica and largely crystalline hafnia", "design": {"dopant": "La", "codopant": "Gd", "share": 50}, "added_cations_1e14_per_cm2": {"Gd": 3.63, "La": 3.63}, "method": "Learned potentials made this structure. NEP89 quenched the two films, and PET-MAD relaxed them, and then, with every mass set to 25 u, melted the middle of the stack at 5000 K, held it at 3200 K for 4.5 ps, cooled it to 1400 K in 9 ps and then to 100 K, and relaxed it. r²SCAN in VASP at 420 eV (PAW, Γ point, dipole correction) then relaxed it for up to 12 steps, towards 0.12 eV/Å. Atoms tagged 0 stayed where the potentials put them, and those tagged 2 moved as one body. A threshold shift is the vacuum step of a blank, which is the same stack with a layer of HfO₂, less this stack's. The learned potential is poor for open 4f shells, so it melted Y in place of Gd, and only the DFT relaxation tells the two apart. There Gd is trivalent, with its 4f electrons held in the core, so their levels are left out of the gap. Our DFT code has no PAW file of Eu, Gd or Yb with 4f in the core, so VASP calculated these cells. The undoped ones are our DFT code's.", "check_against_measurements": "This method missed its check: for six elements, differences between mean shifts were 0.32 V off, where 0.25 was allowed and predicting no change gives 0.44. That supports a large change's direction, and not its size. The other quantities are unchecked. Measured with Gd alone, in other stacks: about −0.35 V from a cap of unknown dose, though +0.11 V without the gate's silicon overlayer (Caraveo-Frescas et al., Applied Physics Letters, 2012).", "limits": "There is no silicon channel, gate metal or fixed charge, and the layer was put at the interface by hand. The potentials have no explicit long-range electrostatics. PET-MAD's energies favour large dipoles more than r²SCAN's do, so it probably exaggerates differences between layers. The slab's free faces can set its gap. The melt's height is fixed by an assumed volume for each oxide, which the added thickness mostly repeats.", "note": "This is one small glass. Its step scatters from glass to glass by 0.6 to 1.2 V, depending on the layer, so only the mean of many is a prediction. A state's shares are of its weight inside VASP's PAW spheres, and another division would give other shares.", "zero_of_the_shifts": "The blank only adds HfO₂ to HfO₂, which should shift nothing, yet its vacuum step lies 0.26 ± 0.05 V from that of the stack with no layer, for an unknown cause. So the zero of these shifts is unsure by about that much, and those from the blank were mostly more negative than the measured ones.", "threshold_shift_of_all_cells_V": {"mean": -0.617, "standard_error": 0.077, "cells": 128, "mean_from_the_stack_with_no_layer": -0.352}, "r2SCAN": {"vacuum_step_hafnia_less_silica_eV": -0.68, "slab_gap_eV": 4.289, "highest_filled_state_shares": {"Si": 0.0, "O": 0.93, "Hf": 0.06, "Gd": 0.01, "La": 0.0}, "lowest_empty_state_shares": {"Si": 0.02, "O": 0.21, "Hf": 0.27, "Gd": 0.35, "La": 0.15}, "threshold_shift_V": -0.848, "largest_force_left_eV_per_angstrom": 0.114, "dopants": {"Gd": {"effective_coordination_number": 4.77, "oxygen_bond_angstrom": 2.257, "share_of_its_oxygens_on_Si": 0.5, "share_of_its_oxygens_on_Hf": 0.5}, "La": {"effective_coordination_number": 5.37, "oxygen_bond_angstrom": 2.416, "share_of_its_oxygens_on_Si": 0.55, "share_of_its_oxygens_on_Hf": 0.41}}, "Si_O_Si_bridges": 41, "oxygens_on_one_Si": 14, "O_O_bonds": 0}, "structure_from_the_learned_potentials": {"cell_angstrom": [10.5, 10.5, 30.0], "elements": "Si O O O O O O O O O Si O Si O O Si Si Si O O O O Si O O O O O Si O O Si O O O Si Si O O O O O O O O Si O Si O O Si Si Si O Si Si Si Si O O Si O O Si O O O Si O O Si O O O Hf Hf Hf O O Hf Hf O O O O Hf O O O Hf O O Hf O O O Hf O O Hf Hf Hf O Hf O O O O Hf O Hf O O O Hf Hf O O O O Hf O Hf O Hf O O O O Hf O O O O O O O Hf O O O O Hf Hf O Gd O O O O O Gd La La O La O O O Gd O Gd La O", "tags": "10111111100010110000100100100100111111000100100010111111100011001100011121121111111122221112121212122121122122222111212221212212122211211121122211111111111111111111", "positions_angstrom": [[8.721, 4.916, 14.144], [1.604, 3.578, 8.893], [8.994, 1.685, 9.841], [0.397, 3.046, 11.181], [2.76, 3.59, 15.448], [8.072, 9.725, 10.172], [7.279, 10.046, 12.781], [5.658, 4.96, 10.911], [5.491, 9.434, 10.833], [5.848, 6.997, 9.255], [1.526, 3.075, 7.359], [8.261, 9.441, 5.628], [10.028, 0.446, 13.671], [1.726, 1.472, 7.294], [9.634, 7.422, 12.283], [0.465, 8.289, 12.041], [8.939, 3.014, 6.274], [4.393, 4.19, 7.301], [9.164, 0.213, 7.751], [5.529, 4.785, 6.243], [4.332, 1.242, 10.522], [5.599, 0.946, 6.457], [9.341, 0.075, 6.134], [0.357, 9.592, 13.043], [7.541, 5.536, 7.813], [2.897, 3.779, 6.696], [5.06, 2.688, 12.677], [0.413, 10.182, 5.872], [8.28, 0.438, 9.072], [1.834, 7.542, 12.457], [4.138, 5.215, 8.534], [7.196, 8.347, 6.26], [1.412, 5.387, 10.948], [7.133, 7.738, 11.841], [0.832, 0.658, 10.186], [10.208, 1.609, 10.882], [1.428, 9.713, 9.723], [8.118, 5.439, 12.579], [1.435, 9.415, 8.112], [3.192, 10.084, 6.224], [8.231, 4.339, 5.571], [9.591, 1.187, 12.314], [5.116, 2.912, 7.997], [6.744, 0.899, 8.787], [8.45, 6.571, 9.973], [7.1, 5.345, 6.253], [7.702, 2.66, 7.298], [7.386, 6.855, 8.756], [2.895, 9.57, 10.383], [7.171, 6.848, 5.573], [1.61, 3.86, 10.45], [4.845, 5.866, 9.889], [3.873, 2.127, 11.79], [4.161, 9.302, 16.918], [4.348, 10.214, 10.039], [8.352, 6.688, 11.573], [6.999, 9.357, 11.388], [1.708, 10.411, 6.855], [7.702, 8.119, 7.79], [9.097, 1.572, 5.483], [3.942, 0.444, 17.112], [3.048, 5.261, 13.06], [4.488, 10.1, 8.453], [6.295, 1.896, 7.595], [0.487, 8.632, 10.467], [2.808, 1.405, 12.787], [5.653, 8.899, 6.278], [4.717, 10.113, 6.844], [10.487, 3.394, 6.785], [2.973, 3.345, 11.131], [2.559, 6.186, 11.842], [3.682, 6.641, 10.763], [4.697, 5.972, 24.517], [1.077, 6.006, 20.848], [5.244, 5.625, 18.995], [6.135, 9.475, 22.99], [10.357, 2.533, 19.075], [6.46, 3.946, 18.825], [4.087, 6.252, 17.295], [7.789, 0.45, 20.425], [3.534, 7.854, 20.669], [1.022, 0.829, 18.845], [6.76, 0.952, 18.794], [6.358, 2.461, 20.88], [2.255, 5.974, 24.466], [0.885, 2.474, 22.985], [9.947, 9.473, 24.517], [5.021, 0.724, 22.699], [3.838, 5.704, 20.473], [5.15, 2.275, 19.205], [5.879, 7.399, 15.113], [10.27, 7.724, 22.702], [5.738, 7.971, 16.936], [5.022, 7.723, 22.704], [1.419, 8.916, 15.525], [10.271, 4.224, 22.701], [0.217, 7.872, 20.012], [2.255, 2.474, 24.458], [7.139, 9.358, 16.569], [8.801, 4.222, 24.094], [6.138, 2.473, 22.995], [7.772, 3.996, 20.365], [9.947, 5.973, 24.517], [7.318, 7.749, 20.202], [3.694, 9.746, 20.838], [5.021, 4.222, 22.703], [2.296, 0.721, 22.503], [9.028, 6.727, 19.913], [0.886, 5.974, 22.991], [2.255, 9.477, 24.464], [3.549, 4.221, 24.091], [7.506, 2.476, 24.473], [7.549, 4.219, 22.51], [3.736, 0.79, 18.691], [2.443, 4.177, 20.395], [2.676, 4.539, 17.074], [7.548, 0.729, 22.51], [1.076, 2.546, 20.859], [7.548, 7.723, 22.509], [4.696, 9.473, 24.514], [3.549, 0.722, 24.089], [9.188, 4.232, 18.94], [6.135, 5.972, 22.993], [8.811, 9.294, 19.934], [3.55, 7.722, 24.092], [7.506, 9.477, 24.464], [6.461, 9.491, 20.945], [2.299, 4.225, 22.504], [0.034, 8.099, 17.976], [8.8, 7.723, 24.093], [9.949, 2.472, 24.514], [10.27, 0.723, 22.699], [7.47, 4.004, 14.583], [1.436, 3.822, 18.588], [4.696, 2.471, 24.517], [3.616, 2.433, 20.588], [0.952, 9.533, 20.928], [2.389, 0.672, 20.384], [7.506, 5.974, 24.466], [3.991, 3.943, 18.579], [6.573, 5.818, 20.757], [2.298, 7.723, 22.508], [0.886, 9.474, 22.989], [8.801, 0.723, 24.093], [2.215, 7.879, 19.245], [2.432, 10.31, 14.269], [5.212, 7.712, 19.445], [6.977, 6.766, 18.08], [9.293, 1.637, 17.539], [8.998, 0.054, 14.857], [10.178, 4.261, 14.001], [1.608, 3.401, 13.703], [5.608, 4.74, 13.194], [7.809, 8.411, 14.368], [2.638, 0.736, 16.227], [0.231, 10.393, 16.908], [8.904, 2.202, 20.468], [1.25, 5.844, 16.755], [5.197, 1.424, 16.771], [2.222, 7.715, 17.085], [0.722, 1.23, 14.433], [7.356, 1.03, 16.65], [9.358, 6.039, 17.454], [8.789, 6.273, 15.092]]}, "structure_after_r2SCAN": {"cell_angstrom": [10.5, 10.5, 30.0], "elements": "Si O O O O O O O O O Si O Si O O Si Si Si O O O O Si O O O O O Si O O Si O O O Si Si O O O O O O O O Si O Si O O Si Si Si O Si Si Si Si O O Si O O Si O O O Si O O Si O O O Hf Hf Hf O O Hf Hf O O O O Hf O O O Hf O O Hf O O O Hf O O Hf Hf Hf O Hf O O O O Hf O Hf O O O Hf Hf O O O O Hf O Hf O Hf O O O O Hf O O O O O O O Hf O O O O Hf Hf O Gd O O O O O Gd La La O La O O O Gd O Gd La O", "tags": "10111111100010110000100100100100111111000100100010111111100011001100011121121111111122221112121212122121122122222111212221212212122211211121122211111111111111111111", "positions_angstrom": [[8.837, 4.83, 14.092], [1.604, 3.578, 8.893], [9.001, 1.684, 9.845], [0.459, 3.02, 11.17], [3.116, 3.444, 15.333], [8.07, 9.722, 10.173], [7.274, 10.006, 12.802], [5.706, 4.958, 10.903], [5.488, 9.424, 10.862], [5.848, 6.997, 9.255], [1.526, 3.075, 7.359], [8.261, 9.441, 5.628], [10.187, 0.411, 13.624], [1.726, 1.472, 7.294], [9.687, 7.381, 12.246], [0.52, 8.24, 11.993], [8.939, 3.014, 6.274], [4.393, 4.19, 7.301], [9.164, 0.213, 7.751], [5.529, 4.785, 6.243], [4.396, 1.259, 10.453], [5.599, 0.946, 6.457], [9.341, 0.075, 6.134], [0.438, 9.567, 12.939], [7.541, 5.536, 7.813], [2.897, 3.779, 6.696], [5.097, 2.667, 12.648], [0.413, 10.182, 5.872], [8.28, 0.438, 9.072], [1.899, 7.53, 12.431], [4.138, 5.215, 8.534], [7.196, 8.347, 6.26], [1.44, 5.377, 10.98], [7.19, 7.712, 11.809], [0.818, 0.619, 10.172], [10.23, 1.605, 10.873], [1.443, 9.692, 9.717], [8.21, 5.393, 12.549], [1.435, 9.415, 8.112], [3.192, 10.084, 6.224], [8.231, 4.339, 5.571], [9.658, 1.183, 12.322], [5.116, 2.912, 7.997], [6.744, 0.899, 8.787], [8.479, 6.555, 9.94], [7.1, 5.345, 6.253], [7.702, 2.66, 7.298], [7.386, 6.855, 8.756], [2.909, 9.591, 10.396], [7.171, 6.848, 5.573], [1.648, 3.863, 10.446], [4.868, 5.846, 9.888], [3.931, 2.155, 11.708], [4.496, 9.176, 16.776], [4.37, 10.214, 10.035], [8.397, 6.648, 11.542], [7.01, 9.338, 11.396], [1.708, 10.411, 6.855], [7.702, 8.119, 7.79], [9.097, 1.572, 5.483], [4.254, 0.318, 16.919], [3.142, 5.269, 13.059], [4.488, 10.1, 8.453], [6.295, 1.896, 7.595], [0.533, 8.558, 10.415], [2.816, 1.419, 12.631], [5.653, 8.899, 6.278], [4.717, 10.113, 6.844], [10.487, 3.394, 6.785], [3.058, 3.396, 11.056], [2.617, 6.168, 11.841], [3.71, 6.633, 10.745], [5.109, 5.792, 24.3], [1.477, 5.79, 20.652], [5.626, 5.45, 18.827], [6.548, 9.295, 22.774], [10.725, 2.396, 18.913], [6.812, 3.766, 18.638], [4.453, 6.084, 17.145], [8.129, 0.287, 20.204], [3.969, 7.708, 20.48], [1.365, 0.691, 18.675], [7.072, 0.802, 18.604], [6.729, 2.28, 20.682], [2.667, 5.794, 24.249], [1.297, 2.294, 22.768], [10.36, 9.294, 24.3], [5.433, 0.545, 22.482], [4.245, 5.551, 20.31], [5.49, 2.125, 19.03], [6.125, 7.227, 15.032], [10.682, 7.544, 22.486], [6.039, 7.823, 16.865], [5.434, 7.543, 22.487], [1.633, 8.808, 15.323], [10.683, 4.045, 22.484], [0.65, 7.689, 19.848], [2.667, 2.294, 24.242], [7.404, 9.214, 16.457], [9.213, 4.042, 23.877], [6.55, 2.294, 22.779], [8.13, 3.806, 20.171], [10.36, 5.793, 24.3], [7.731, 7.584, 19.986], [4.067, 9.598, 20.6], [5.433, 4.043, 22.486], [2.709, 0.542, 22.287], [9.447, 6.601, 19.738], [1.298, 5.795, 22.774], [2.667, 9.298, 24.247], [3.961, 4.041, 23.875], [7.918, 2.296, 24.256], [7.961, 4.039, 22.293], [4.05, 0.678, 18.493], [2.826, 4.04, 20.207], [3.048, 4.417, 16.94], [7.961, 0.549, 22.293], [1.458, 2.395, 20.664], [7.96, 7.544, 22.292], [5.108, 9.293, 24.298], [3.961, 0.542, 23.872], [9.553, 4.09, 18.796], [6.547, 5.792, 22.776], [9.158, 9.167, 19.681], [3.962, 7.542, 23.876], [7.918, 9.297, 24.247], [6.843, 9.3, 20.737], [2.711, 4.045, 22.288], [0.437, 7.946, 17.824], [9.212, 7.543, 23.876], [10.361, 2.292, 24.297], [10.682, 0.543, 22.482], [7.569, 3.953, 14.557], [1.793, 3.693, 18.413], [5.108, 2.291, 24.301], [3.985, 2.275, 20.406], [1.345, 9.362, 20.72], [2.76, 0.528, 20.185], [7.918, 5.795, 24.249], [4.346, 3.805, 18.435], [6.972, 5.653, 20.547], [2.71, 7.543, 22.292], [1.298, 9.294, 22.772], [9.213, 0.543, 23.877], [2.616, 7.648, 19.09], [2.663, 10.191, 14.049], [5.585, 7.555, 19.209], [7.372, 6.617, 17.931], [9.631, 1.546, 17.388], [9.166, -0.016, 14.795], [10.26, 4.102, 13.974], [1.767, 3.342, 13.688], [5.709, 4.688, 13.221], [7.992, 8.324, 14.3], [2.936, 0.566, 16.034], [0.519, 10.273, 16.774], [9.259, 2.024, 20.26], [1.607, 5.683, 16.55], [5.482, 1.325, 16.573], [2.549, 7.596, 16.877], [0.914, 1.128, 14.392], [7.658, 0.953, 16.44], [9.736, 5.894, 17.311], [9.004, 6.189, 15.015]]}, "run_times": ["melt and quench of 2 cells with the learned potential PET-MAD, 64 runs (164 atoms): 2,233 to 5,214 s each on 4 vCPUs (AMD EPYC, Intel Xeon).", "r²SCAN relaxation in VASP, 128 runs (164 atoms): 1,324 to 6,794 s each on 16 vCPUs (AMD EPYC, Intel Xeon).", "HSE06 single point in VASP, 4 runs (164 atoms): 1,535 to 2,508 s each on 16 vCPUs (AMD EPYC)."]}